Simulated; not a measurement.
{"material": "amorphous Ge₄₇Ag₁₇Te₃₁Se₅", "nominal_atomic_percent": {"Ag": 17.0, "Ge": 47.0, "Se": 5.0, "Te": 31.0}, "how_its_cells_were_made": "The learned potential PET-MAD-S 1.6 cooled 6 melts of about 100 atoms (starting temperature 900 to 1200 K) at 7.3 to 9.2 K/ps, under 1 GPa and with its pressure corrected to DFT's, to 45% of their starting temperature, and then to 300 K in a few ps. VASP, in r²SCAN+rVV10 without spin, then relaxed each glass's atoms and volume at 0 K. The melts were cooled under a load, which was chosen to bring six trial glasses near their measured densities. So fast a quench leaves more disorder than a real glass has, and the composition may really crystallise or unmix.", "cell": "Number 6 of 6. One cell's values scatter about the glass's.", "atoms_in_the_cell": {"Ag": 18, "Ge": 49, "Se": 5, "Te": 32}, "structure": {"method": "A learned potential's quench, last relaxed in r²SCAN+rVV10 by our DFT code.", "cubic_cell_side_angstrom": 14.025, "positions_angstrom": {"Ag": [[11.74, 0.75, 7.82], [2.04, 11.42, 8.63], [8.01, 8.94, 3.75], [9.19, 10.7, 5.68], [11.77, 10.67, 6.97], [4.42, 3.98, 6.36], [6.92, 11.2, 0.08], [5.01, 2.11, 8.35], [5.87, 10.16, 10.29], [0.86, 2.22, 4.9], [9.52, 4.1, 7.65], [0.59, 11.21, 13.14], [9.44, 1.86, 5.77], [1.77, 12.78, 11.15], [3.04, 1.12, 11.73], [3.08, 2.73, 2.82], [13.94, 0.48, 9.62], [6.88, 2.57, 0.94]], "Ge": [[11.08, 9.04, 4.7], [7.93, 13.26, 9.05], [13.46, 8.3, 1.97], [11.32, 6.7, 12.65], [9.7, 10.68, 10.74], [9.29, 5.27, 12.82], [10.03, 12.94, 11.66], [11.82, 6.79, 10.06], [10.31, 10.22, 0.34], [13.36, 4.85, 1.9], [7.98, 6.08, 10.83], [0.61, 10.43, 10.63], [0.81, 13.74, 5.33], [5.33, 12.69, 1.41], [0.54, 3.31, 11.49], [8.73, 2.9, 13.23], [3.42, 7.9, 7.2], [13.15, 10.07, 3.63], [1.11, 4.86, 8.2], [5.18, 6.36, 3.12], [13.66, 3.08, 9.12], [4.93, 9.57, 0.25], [1.12, 7.33, 8.25], [2.97, 12.66, 4.78], [3.33, 9.22, 2.22], [5.03, 7.66, 5.25], [2.54, 6.15, 13.74], [0.32, 6.53, 3.58], [13.51, 8.64, 6.88], [7.09, 12.4, 5.63], [5.84, 12.73, 10.4], [10.05, 7.69, 2.75], [6.5, 0.49, 11.93], [11.39, 8.07, 0.72], [6.02, 7.65, 10.72], [10.0, 0.49, 9.74], [3.36, 4.04, 8.94], [4.78, 11.5, 6.03], [10.0, 13.83, 1.57], [11.67, 13.76, 3.4], [6.78, 7.86, 1.72], [6.36, 13.63, 3.51], [11.2, 3.73, 2.21], [12.28, 2.09, 3.74], [13.7, 12.45, 3.49], [9.5, 5.32, 3.1], [8.42, 4.96, 5.39], [3.24, 11.72, 2.45], [8.37, 1.95, 11.01]], "Se": [[9.48, 7.15, 9.3], [4.2, 10.11, 7.99], [3.25, 5.3, 2.09], [8.22, 13.37, 13.22], [5.35, 9.87, 4.28]], "Te": [[3.19, 3.9, 11.69], [4.95, 6.24, 8.66], [11.82, 12.23, 13.48], [1.16, 12.88, 1.35], [7.76, 5.45, 1.03], [0.19, 0.81, 12.36], [8.29, 10.62, 8.5], [9.0, 11.21, 2.4], [5.1, 7.01, 13.16], [4.81, 0.96, 0.01], [3.86, 10.96, 12.24], [12.04, 10.01, 9.82], [1.61, 7.96, 10.7], [6.16, 4.12, 4.29], [10.66, 13.15, 5.71], [11.06, 2.1, 0.11], [11.33, 4.0, 9.89], [13.59, 5.35, 13.29], [1.28, 9.38, 5.04], [1.38, 8.76, 0.32], [0.41, 2.42, 2.0], [13.88, 12.66, 7.55], [4.28, 0.96, 4.52], [11.98, 3.05, 6.19], [8.27, 1.39, 3.05], [12.22, 6.7, 5.46], [7.55, 7.48, 6.11], [7.18, 0.74, 7.01], [7.31, 3.8, 9.48], [8.45, 9.33, 12.65], [3.74, 13.83, 9.25], [1.85, 4.65, 5.71]]}}, "density": {"method": "The volume that VASP's r²SCAN+rVV10 gave after the learned potential's quench.", "known_error": "It was about 4% under the measured density in 32 chalcogenide glasses and films.", "g_per_cm3": 6.01}, "thermal_conductivity": {"method": "Calculated by the harmonic theory of Allen and Feldman, in r²SCAN+rVV10 without spin, by our plane-wave PAW DFT code. That relaxed the cell's atoms again at its volume, to 0.003 eV/Å, and found its force constants by perturbation theory, at 420 eV and Γ. They were interpolated to 4×4×4 wavevectors. The long-ranged forces of the Born charges are left out in this cell, where the filled and empty levels at that k-point, which may be a defect's, lie within 0.5 eV, and the levels there are smeared by 0.05 eV. A mode's diffusivity sums its couplings to the others by the heat flux, and we gave that sum's delta function a Gaussian's standard deviation of 0.34 meV, which is four spacings of the lower half of the modes. The modes have Bose–Einstein statistics, and the structure is frozen at every temperature. Anharmonicity, the long free paths of sound waves, any electrons' heat and a film's interfaces are left out.", "known_error": "It usually reads low, and it failed its check on changes. For about 35 chalcogenide glasses and films at room temperature, it gave a median of about 0.75 of the measured value, and 0.6 to 1.15 for eight in ten. Most bulk selenides read about 0.7, as did Ge₂Sb₂Te₅, the best-measured film, while one laboratory's films and two Te-rich glasses mostly read high. It followed the changes among bulk Ge–Ga–Se glasses, but among like tellurides it did worse than assuming none. Other temperatures are unchecked, and many such glasses soften or crystallise below 600 K.", "at_300_k_w_per_m_k": 0.195, "along_x_y_and_z_at_300_k_w_per_m_k": [0.191, 0.215, 0.18], "by_temperature_w_per_m_k": {"100 K": 0.178, "150 K": 0.188, "200 K": 0.192, "250 K": 0.194, "300 K": 0.195, "400 K": 0.196, "500 K": 0.197, "600 K": 0.197}}, "run_times": ["r²SCAN+rVV10 relaxation, perturbation theory and Allen–Feldman sums in our DFT code (104 atoms): 3,878 s on 16 vCPUs (AMD EPYC)."]}